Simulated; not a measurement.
{"formula": "CsDyCdSe3", "space_group": "Cmcm", "property": "the gap and the moments in a hybrid functional", "method": {"name": "a hybrid functional, starting from the crystal as relaxed in r²SCAN+rVV10", "program": "dft", "settings": {"hybrid": "r2SCAN0"}, "run_in": "r²SCAN0", "as_run": ["The DFT code calculated the crystal as relaxed in r²SCAN+rVV10, with no atom moved, in r²SCAN0, which has 25% exact exchange at every range, with the rest of exchange and correlation from r²SCAN."], "in_general": "Bands and any moments are made self-consistent in the hybrid from the ground state's magnetic order, with atoms held and without spin–orbit coupling. The less a crystal screens, the more exact exchange it needs. In our tests against 125 nonmagnetic solids' measured gaps, HSE06 was mostly nearer where PBE0 gave under 5 eV, which averaged 0.5 too wide. PBE0 was nearer above. Beyond 6.5 eV both fell short. The DFT code gives the levels and the moments, and our own scripts find the band edges among them.", "caveats": ["The 4f electrons of Dy are held in the core, so these bands lack their levels, some of which may really lie inside a gap.", "Our PAW files hold the 4f electrons of Dy in the core, as those of a trivalent ion, so its 4f moments and levels are left out unless a method treats that shell by name."]}, "notes": ["The DFT code calculated the crystal as relaxed in r²SCAN+rVV10, with no atom moved, in r²SCAN0, which has 25% exact exchange at every range, with the rest of exchange and correlation from r²SCAN.", "The 4f electrons of Dy are held in the core, so these bands lack their levels, some of which may really lie inside a gap."], "structure": {"cell": {"a": 4.239, "b": 15.825, "c": 11.058}, "sites": [["Cs", "4c", 0, 0.257, 0.25], ["Dy", "4a", 0, 0, 0], ["Cd", "4c", 0, 0.543, 0.25], ["Se", "4c", 0, 0.9407, 0.25], ["Se", "8f", 0, 0.3792, 0.5439]], "relaxed_in": "r²SCAN+rVV10", "starting_structure": "a measured one from the Crystallography Open Database"}, "values": {"band_gap_by_r²SCAN0_in_eV": 4.05}, "notes_on_the_results": {"notes": ["Band gap (r²SCAN0): 4.05 eV, indirect, from Γ to the zone-boundary point k = (0, 1, 0). The least direct gap is 4.10 eV, at Γ. r²SCAN+rVV10's own gap is 2.63 eV, and its least direct gap is 2.66 eV. Here k is in the reciprocal axes of the conventional cell."]}, "run_times": {"this_calculation": ["r²SCAN0 single point with band energies (12 atoms, 24 k-points, bands at 3 k-points): 2.9 min on 16 vCPUs (Intel Xeon)."]}}